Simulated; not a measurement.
{"formula": "Ti2NbPt9", "space_group": "P4/mmm", "property": "relaxed structure and formation energy", "method": {"name": "r²SCAN", "program": "our DFT code", "known_error": "On alloys and other crystals with few anions or none in our tests, it missed measured formation enthalpies by 0.05 eV per atom and volumes by 1.5% on average. Its competing phases and elements may have used any of our builds. Put on one zero, their energies agreed within 0.13 meV per atom in nine of ten, but about one magnetic run in fifty ended in another state."}, "notes": ["A learned potential took the relaxation's first steps, and DFT finished it. No distortion of lower symmetry was looked for, except any that an order of spins or orbitals brings, so the crystal may be unstable against one.", "The values with spin–orbit coupling rest on a further run, with no atom moved and the spins started along c. All the others leave it out. In our tests on six compounds, our DFT code and VASP differed by 0.01 eV per atom on average in the coupling's effect on the formation energy.", "The hull is built from a list of measured and predicted phases of these elements, in the same method. Most of those were relaxed by a learned potential and then loosely by DFT, which in a few left the potential's cell as it was.", "In our tests the cohesive energies of 22 transition metals missed by 0.4 eV per atom on average, and a compound carries its elements' errors in proportion.", "The states at the Fermi level are averaged over about 0.1 eV.", "A label such as Pt1 counts that element's sites, in the structure's order.", "The formation energy is relative to ω-Ti (lower in r²SCAN than its usual form), bcc Nb and fcc Pt.", "Our list of phases has no other structure of this formula, so none was compared."], "caution": "Some of these results are doubtful; see the notes after them.", "values": {"formation_energy_eV_per_atom": -0.8, "energy_above_hull_meV_per_atom": 55, "cohesive_energy_eV_per_atom": 6.38, "band_gap_eV": 0.0, "states_at_fermi_level_per_eV_per_atom": 0.66, "unenhanced_sommerfeld_coefficient_mJ_per_K2_per_mol_of_atoms": 1.54, "density_g_per_cm3": 17.6, "volume_Å3_per_atom": 15.29, "magnetic_order": "antiferromagnetic", "kind_of_order_is_decided_in_this_method": false, "net_moment_μB_per_formula_unit": 0.0, "formation_energy_with_spin_orbit_eV_per_atom": -0.781, "band_gap_with_spin_orbit_eV": 0.0, "states_at_fermi_level_with_spin_orbit_per_eV_per_atom": 0.7, "dimensions_of_bonding": 3, "is_polar": false, "nearest_neighbours_Å": {"Ti–Pt": 2.76, "Nb–Pt": 2.78, "Pt–Pt": 2.78}, "neighbours": {"Ti": "12 Pt (4 at 2.76, 4 at 2.78 and 4 at 2.80 Å) [cuboctahedron]", "Nb": "12 Pt (4 at 2.78 and 8 at 2.80 Å) [cuboctahedron]", "Pt1": "4 Nb at 2.78 Å and 8 Pt at 2.80 Å [cuboctahedron]", "Pt2": "4 Ti at 2.76 Å and 8 Pt at 2.78 Å [cuboctahedron]", "Pt3": "8 Pt at 2.78 Å and 4 Ti at 2.78 Å [cuboctahedron]", "Pt4": "8 Pt (6 at 2.78 and 2 at 2.80 Å), 2 Nb at 2.80 Å and 2 Ti at 2.80 Å [cuboctahedron]"}, "shortest_distances_of_other_pairs_Å": {"Ti–Ti": 3.86, "Nb–Nb": 3.94, "Ti–Nb": 3.99}, "lowest_mixture_of_other_formulas": [{"formula": "TiPt3", "space_group": "P-3m1", "share_of_atoms": 0.667, "formation_energy_eV_per_atom": -0.921, "structure_is_from": "the Materials Project"}, {"formula": "NbPt3", "space_group": "P2_1/m", "share_of_atoms": 0.333, "formation_energy_eV_per_atom": -0.724, "structure_is_from": "the Materials Project"}], "energy_above_that_mixture_meV_per_atom": 55}, "structure": {"cell": {"a": 3.937, "c": 11.833}, "sites": [["Ti", "2g", 0, 0, 0.3369], ["Nb", "1a", 0, 0, 0], ["Pt", "1c", 0.5, 0.5, 0], ["Pt", "2e", 0, 0.5, 0.5], ["Pt", "2h", 0.5, 0.5, 0.334], ["Pt", "4i", 0, 0.5, 0.1683]], "relaxed_in": "r²SCAN", "before_relaxation": {"source": "a calculated one from the Alexandria database", "space_group": "P4/mmm", "cell": {"a": 3.968, "c": 11.907}, "sites": [["Ti", "2g", 0, 0, 0.3369], ["Nb", "1a", 0, 0, 0], ["Pt", "1c", 0.5, 0.5, 0], ["Pt", "2e", 0, 0.5, 0.5], ["Pt", "2h", 0.5, 0.5, 0.3341], ["Pt", "4i", 0, 0.5, 0.1685]]}}, "notes_on_the_results": {"notes": ["The magnetic order is undecided, since the lowest states are too close to rank with confidence. Only some starts reach its moments, and DFT often gives such a metal moments that the real one lacks, so this one's may not be real."]}, "run_times": {"relaxation_and_ground_state": ["The learned potential PET-MAD, first guess at the structure, which DFT may not use (12 atoms): 13 s on 4 vCPUs (AMD EPYC).", "Our DFT code, r²SCAN single point, 9 runs (12 atoms): from 8 s (243 k-points, light settings) to 25 s (486 k-points) on 4 vCPUs (Intel Xeon), summing to 2.3 min.", "Our DFT code, r²SCAN single point, 8 runs (spin-polarised): from 12 s (12 atoms, 486 k-points) to 58 s (24 atoms, 128 k-points, light settings) on 16 vCPUs (AMD EPYC), summing to 3.3 min.", "Our DFT code, r²SCAN relaxation, 2 runs: 12 s (12 atoms, 196 k-points, 5 steps) and 49 s (24 atoms, 243 k-points, spin-polarised, 4 steps) on 16 vCPUs.", "Our DFT code, r²SCAN single point with band energies (24 atoms, 243 k-points, bands at 65 k-points, spin-polarised): 48 s on 16 vCPUs (AMD EPYC).", "Our DFT code, r²SCAN single point with density of states (24 atoms, 64 k-points, 512-point k-mesh for the density of states, spin-polarised): 35 s on 16 vCPUs (Intel Xeon).", "Our DFT code, r²SCAN+SOC single point with density of states (24 atoms, 64 k-points, 512-point k-mesh for the density of states): 3.1 min on 16 vCPUs (Intel Xeon).", "Together these used 2.5 vCPU-hours."]}}